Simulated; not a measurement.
{"formula": "Li3CuI4", "space_group": "I-42m", "property": "refractive index and optical absorption", "method": {"name": "r²SCAN+rVV10 by independent particles, moved to HSE06's gap, without excitons, local fields, phonons or spin–orbit coupling", "program": "dft", "known_error": "In our tests on 54 crystals with direct gaps over 1.2 eV, it missed the refractive index measured below the gap by 3% on average, while Abbe numbers were about a quarter too high, and absorption near the edge was often only half the measured."}, "notes": ["The onsets rest on HSE06's gap, which is too narrow in such halides, and leave out excitons, which lower a real edge and so take back part of that error. In our tests on five, that gap lay from 1.5 eV under the measured edge of absorption to 0.3 above it.", "The remaining notes are on the crystal's structure and ground state.", "r²SCAN binds monovalent Cu in halides too weakly against divalent Cu and the metal, by 0.3 to 0.5 eV for each Cu atom in our tests against measurement. So it makes the real CuCl, CuBr and CuI unstable, and halides with less Cu too stable.", "r²SCAN+rVV10 puts Cu's and Ag's filled d levels too high, so such a compound's gap is typically 1 to 2 eV too narrow, and can close.", "With spin–orbit coupling a gap in r²SCAN+rVV10 is usually too narrow, so it needn't be nearer the real one than the gap without."], "caution": "Some of these results are doubtful; see the notes after them.", "structure": {"cell": {"a": 6.257, "c": 12.467}, "sites": [["Li", "2a", 0, 0, 0], ["Li", "4d", 0, 0.5, 0.25], ["Cu", "2b", 0, 0, 0.5], ["I", "8i", 0.2411, 0.2411, 0.3786]], "relaxed_in": "r²SCAN+rVV10", "starting_structure": "a calculated one from the Alexandria database"}, "values": {"refractive_index_at_long_wavelengths": 1.89, "electronic_permittivity": 3.56, "refractive_index_at_589_nm": 1.94, "refractive_index_at_589_nm_by_polarisation": {"across c": 1.94, "along c": 1.93}, "birefringence_at_long_wavelengths": 0.001, "birefringence_at_589_nm": 0.001, "abbe_number": 27, "onset_of_direct_absorption_at_1_per_μm_eV": 4.44, "onset_above_band_gap_eV": 0.04, "onset_of_direct_absorption_at_10_per_μm_eV": 5.04, "direct_absorption_at_589_nm_per_μm": 0, "efficiency_of_an_ideal_solar_cell_0.5_μm_thick_by_direct_absorption_percent": 0.0}, "ground_state": {"method": "r²SCAN+rVV10", "program": "dft", "energy_above_hull_meV_per_atom": 20, "magnetic_order": "none"}, "notes_on_the_results": {"notes": ["Every transition is moved up by 1.03 eV, which makes the least direct gap 4.41 eV, as in HSE06. That is also its band gap.", "The transition across r²SCAN+rVV10's least direct gap, at Γ, is allowed: its Kane energy 2|p|²/m is 3.23 eV, as a mean over polarisations (3.3 across c and 3.1 along c). That is summed over the 3 transitions within about 0.03 eV of the lowest.", "The polarisations' onsets lie close together: their spread, from where one reaches 1 per μm to where all do, is 0.01 eV.", "Up to 11 eV, the mean ε₂, smoothed by 0.1 eV, has peaks of 2.3 at 5.3 eV, 9.7 at 7.9 eV and 7.1 at 9.5 eV.", "Spin–orbit coupling, which is left out, narrows the least direct gap by 0.24 eV, and may move the onsets by as much."]}, "run_times": {"this_property": ["HSE06 single point with band energies (8 atoms, 3×3×3 k-mesh, bands at 6 k-points): 7 s on 16 vCPUs (AMD EPYC).", "r²SCAN+rVV10 single point with independent-particle optics (8 atoms, 75 k-points, 92 bands, k·p interpolation between the k-points): 47 s on 4 vCPUs (Intel Xeon).", "r²SCAN+rVV10 single point with independent-particle optics (8 atoms, 75 k-points, 1 k-point for the optics, 19 empty bands): 36 s on 4 vCPUs (Intel Xeon).", "Together these used 7.4 vCPU-minutes."]}}